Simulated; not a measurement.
{"formula": "Ca11Si4O18S", "space_group": "I4/mmm", "property": "elastic stiffness", "method": {"name": "r²SCAN, from the stresses under small strains with the atoms relaxed, at 0 K", "program": "dft", "known_error": "In our tests of r²SCAN on semiconductors and insulators without moments, the bulk modulus was typically 6% from the measured one (167 crystals), and the shear modulus 4%, mostly too high (57)."}, "notes": ["The remaining notes are on the crystal's structure and ground state.", "A measured crystal that otherwise matches it is reported with a distortion to a lower symmetry, which the calculated one lacks.", "The gap in r²SCAN is typically 20 to 30% too narrow, by our tests."], "caution": "Some of these results are doubtful; see the notes after them.", "structure": {"cell": {"a": 10.425, "c": 8.829}, "sites": [["Ca", "2a", 0, 0, 0], ["Ca", "4c", 0, 0.5, 0], ["Ca", "16n", 0, 0.2492, 0.3011], ["Si", "8h", 0.2107, 0.2107, 0], ["O", "4d", 0, 0.5, 0.25], ["O", "16l", 0.1813, 0.3642, 0], ["O", "16m", 0.1446, 0.1446, 0.149], ["S", "2b", 0, 0, 0.5]], "relaxed_in": "r²SCAN", "starting_structure": "a measured one from the Crystallography Open Database"}, "values": {"bulk_modulus_GPa": null, "shear_modulus_GPa": null, "young_modulus_GPa": null, "poisson_ratio": null, "elastically_stable": null, "elastic_constants_GPa": null, "density_g_per_cm3": 3.02}, "measured": ["Measured on Ca11(SiO4)4O2S (jasmundite, I-4m2): density 3.03 g/cm³.", "Measured on Ca11O2(SiO4)4S (jasmundite, I-4m2): density 3.03 g/cm³ (natural mineral, minor Al, Fe, Mg)."], "ground_state": {"method": "r²SCAN", "program": "dft", "energy_above_hull_meV_per_atom": 21, "magnetic_order": "none"}, "notes_on_the_results": {"notes": ["A strain of about 1% moves atoms by up to 0.31 Å, too far for the stresses to be taken as linear in it, so there are no reliable elastic constants. The crystal is very soft along that motion, or unstable. Atoms of the site O1, counting that element's sites in the structure's order, move furthest, one of them roughly along a, under the strain ε₂ = +1%, ε₅ = −1.5% (x along a and y in the plane of a and b).", "A linear fit to the stresses all the same gives, in GPa, C₁₁ = 181, C₁₂ = 73.1, C₁₃ = 68.8, C₃₃ = 203, C₄₄ = 17.4, C₆₆ = 60.2 (atoms relaxed under strains of about 1%, x along a and y in the plane of a and b). Hill's mean of those gives a bulk modulus of 109 GPa and a shear modulus of 36.4 GPa. These numbers may be far off, and don't count as results.", "The remaining notes are on the crystal's structure and ground state.", "The crystal's relaxation began in space group I-4m2 with 34 atoms in the primitive cell, and ended within 0.03 Å of the higher symmetry of space group I4/mmm."]}, "run_times": {"this_property": ["r²SCAN relaxation in a fixed cell for the elastic constants, 4 runs (34 atoms, 45 k-points): from 14 s (5 steps) to 36 s (7 steps) on 16 vCPUs (AMD EPYC), summing to 1.7 min."]}}